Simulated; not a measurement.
{"formula": "Nd2ScSi2", "space_group": "P4/mbm", "property": "electron–phonon coupling and superconductivity", "method": {"name": "An attempt at harmonic phonons and their coupling to the electrons by linear response in r²SCAN, without spin–orbit coupling, and then at the isotropic Eliashberg equations, with an assumed μ* of 0.13, the conventional value (arXiv:cond-mat/9604124), which we take at the phonons' root mean square energy", "program": "our DFT code", "known_error": "In our tests on 39 superconductors it gave 0.3 to 5.5 times the measured transition temperature, and typically 1.3 times, on 20 its λ was typically 1.5 times the value inferred from experiment, and a few metals that hardly superconduct, or don't, got transitions of up to 12 K, but no crystal in those tests has 4f moments."}, "notes": ["Our DFT code relaxed the crystal again in r²SCAN, where its volume is the same. Linear response gave its harmonic phonons and their coupling to the electrons, on a mesh that stands for a supercell 14 Å wide. The electrons' smearing of 0.4 eV, with which the phonons were calculated, can hide a weak charge-density wave. For the sums over the Fermi surface, the phonons and their coupling were interpolated onto a much denser mesh.", "Spin fluctuations are left out, and if they are strong here they would lower the transition, or remove it. The 4f moments of Nd, which would break the pairs and could remove any transition, are left out.", "The remaining notes are on the crystal's structure and ground state.", "Nd is calculated as trivalent, with its 4f electrons held in the core, so their moment and levels are left out. Its PAW file is pslibrary's, regenerated with an added f projector that was set by agreement with VASP."], "caution": "Some of these results are doubtful; see the notes after them.", "structure": {"cell": {"a": 7.391, "c": 4.428}, "sites": [["Nd", "4g", 0.1773, 0.6773, 0], ["Sc", "2b", 0, 0, 0.5], ["Si", "4h", 0.3822, 0.8822, 0.5]], "relaxed_in": "r²SCAN", "starting_structure": "a calculated one from the Materials Project"}, "values": {"electron_phonon_coupling_lambda": null, "superconducting_temperature_without_4f_moments_K": null}, "ground_state": {"method": "r²SCAN", "program": "our DFT code", "energy_above_hull_meV_per_atom": 0, "magnetic_order_without_4f_moments": "ferromagnetic"}, "notes_on_the_results": {"notes": ["No value is given. The ground state has moments, which a run in PBEsol didn't keep, and this calculation is of the crystal without them.", "The run's numbers follow all the same. They may be far off.", "Coupling: λ = 0.44, with 0.80 states per eV per atom at r²SCAN's Fermi level. The density of states is averaged over much less than 0.1 eV, and a mean over that range differs from it. The phonons that couple have a logarithmic mean of 17.1 meV and a root mean square of 22.0 meV, so λ⟨ω²⟩ = 216 meV². That product goes inversely as the mass of the atoms that move, so it weighs light atoms most, and compares the strength of scattering only between crystals of like masses. The highest phonon is 42.2 meV.", "Phonons under 17.9 meV give half of λ. By wavevector, the 43% of the zone that couples most strongly gives half. The three lowest of the 30 branches give 15%. By the atoms that move, Nd gives 0.21, Sc gives 0.10 and Si gives 0.13.", "Transition: the isotropic Eliashberg equations give 0.64 K with an assumed repulsion of μ* = 0.13 at the phonons' root mean square energy, 1.3 K with 0.10 and 0.27 K with 0.16. McMillan's formula gives 0.75 K, and Allen and Dynes's 0.76 K.", "The anisotropic equations, which let the gap vary over the Fermi surface as it can in a clean crystal, and follow the density of states away from the Fermi level, give 0.92 K. At a quarter of that temperature, the middle 90% of the states at the Fermi level have gaps of 0.056 to 0.169 meV, a spread of 91% of their mean. With a transition under 1 K, that spread is unsure, and isn't among the values.", "The coupling makes the electrons 1 + λ = 1.44 times as heavy, and with that their heat capacity over the temperature is γ = 13.68 mJ/(mol K²) per formula unit. The bands alone give a plasma energy of E = 2.5 eV and a Fermi speed of v = 0.27 × 10⁶ m/s, in the mean over directions. Without defects, the London penetration depth is then ħc√(1 + λ)/E = 95 nm. Mitrović's fit gives a superconducting gap of Δ = 0.0968 meV for the isotropic transition, and so a coherence length of ħv/(πΔ(1 + λ)) = 401 nm.", "With an eighth of the points on the mesh for the Fermi surface, λ comes out within 1%, and the transition within 0.1 K. The full mesh's density of states is within 3% of the converged one. The phonons' own mesh wasn't refined. At q = (0.5, 0, 0) and q = (0.5, 0, 0.5) in the reciprocal axes of the cell that is given, where a distortion would double the primitive cell, the phonons are merely interpolated, so an instability there could be missed.", "The remaining notes are on the crystal's structure and ground state.", "DFT often gives a metal weak moments, outside its 4f shells, that the real one lacks, so this one's may not be real. In the real crystal, ordered 4f spins can induce such weak moments, and set their order."]}, "run_times": {"this_property": ["Our DFT code, r²SCAN single point, 2 runs (10 atoms): 7 s (45 k-points) and 16 s (350 k-points) on 4 vCPUs (AMD EPYC).", "Our DFT code, r²SCAN relaxation (10 atoms, 160 k-points, 4 steps): 7 s on 16 vCPUs (AMD EPYC).", "Our DFT code, r²SCAN DFPT electron–phonon coupling with its ground state, Boltzmann resistivity and Eliashberg equations (10 atoms, 64 k-points, 8-point q-mesh, 1,728-point fine k- and q-mesh): 31 min on 32 vCPUs (AMD EPYC).", "Together these used 17 vCPU-hours."]}}